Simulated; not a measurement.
{"formula": "LiIrB", "space_group": "Fddd", "property": "surface energy and work function", "of": {"face": "(0 0 1)", "terminations": ["2 Li, with Ir at 0.08 Å beneath it as cut", "Ir, with 2 B at 1.22 Å beneath it as cut"]}, "method": {"name": "r²SCAN on a slab", "program": "dft", "known_error": "In our r²SCAN tests, work functions were 0.2 eV too low on average and up to 0.7 (37 faces of 16 crystals), and five elements' mean surface energies within 21% of measurement; compounds' are untested."}, "notes": ["The surface stress is rough: in our test on one face of a metal, it went from 0.8 to 1.9 N/m with the mesh and the thickness.", "The slab's two sides differ, so its energy and stress are their means, and any pair of numbers is in the order of the terminations.", "The slab is bare and stoichiometric. A learned potential (PET-OMat) chose its cut and starting positions, from which r²SCAN relaxed it, with its middle held. A reconstruction may have been missed, and no other thickness was tried.", "The values leave out spin–orbit coupling."], "caution": "Some of these results are doubtful; see the notes after them.", "values": {"mean_surface_energy_J_per_m2": 2.25, "work_function_eV": [3.36, 4.17], "mean_tensile_surface_stress_averaged_over_directions_N_per_m": 1.2, "outer_atoms_move_out_from_slab_middle_A": [{"Li": -0.26}, {"Ir": -0.46}]}, "structure": {"origin_choice": 2, "cell": {"a": 6.131, "b": 9.184, "c": 10.444}, "sites": [["Li", "16c", 0, 0, 0], ["Ir", "16g", 0.125, 0.125, 0.4919], ["B", "16f", 0.125, 0.4487, 0.125]], "relaxed_in": "r²SCAN", "starting_structure": "a measured one from the Crystallography Open Database", "slab": {"atoms": 24, "thickness_A": 10.4, "surface_cell": {"a": 5.52, "b": 5.52, "gamma": 112.6}}}, "ground_state": {"method": "r²SCAN", "program": "dft", "energy_above_hull_meV_per_atom": 0, "magnetic_order": "none"}, "notes_on_the_results": {"notes": ["Relaxing moves Li atoms by up to 1.5 Å, so the values are of a face that has rearranged, and may no longer end as it was cut.", "The cut breaks 14.2 Ir–B (2.13 Å), 14.2 Ir–Ir (2.77 to 2.78 Å), 14.2 Li–B (2.37 to 2.69 Å), 14.2 Li–Ir (2.57 to 2.88 Å) and 7.1 Li–Li (3.03 Å) bonds per nm², for the two new faces together.", "Another cut of this face gives 2.23 J/m²."]}, "run_times": {"this_property": ["The learned potential PET-OMat, first guess at the structure, which DFT may not use (12 atoms): 10 s on 4 vCPUs (AMD EPYC).", "The learned potential PET-OMat, screening and relaxations of candidate slabs, 3 runs (at most 112 atoms): from 70 s (1 face) to 5.9 min (12 faces) on 16 vCPUs, summing to 8.4 min.", "r²SCAN relaxation in a fixed cell, 6 runs (cell with vacuum): from 45 s (24 atoms, 49 k-points, 7 steps) to 98 s (48 atoms, 36 k-points, 6 steps) on 16 vCPUs (Intel Xeon), summing to 6.4 min.", "r²SCAN single point, 9 runs: from 16 s (12 atoms, 1,300 k-points) to 1.9 min (48 atoms, 72 k-points, cell with vacuum) on 16 vCPUs (Intel Xeon), summing to 8.6 min.", "Together these used 6.3 vCPU-hours.", "These runs were for 6 cuts of its faces together."]}}